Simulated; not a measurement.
{"material": "amorphous SiO₂/largely crystalline HfO₂ with an oxide layer of U", "family": "dipole layers between amorphous silica and largely crystalline hafnia", "design": {"dopant": "U", "codopant": null, "share": 50}, "added_cations_1e14_per_cm2": {"U": 7.26}, "method": "Learned potentials made this structure. NEP89 quenched the two films, and PET-MAD relaxed them, and then, with every mass set to 25 u, melted the middle of the stack at 5000 K, held it at 3200 K for 4.5 ps, cooled it to 1400 K in 9 ps and then to 100 K, and relaxed it. r²SCAN at 500 eV (PAW, Γ point, dipole correction) then relaxed it for up to 12 steps, towards 0.12 eV/Å. Atoms tagged 0 stayed where the potentials put them, and those tagged 2 moved as one body. The undoped stacks' and crystalline oxides' values were calculated beforehand in the DFT code, with the same PAW files. A threshold shift is the vacuum step of a blank, which is the same stack with a layer of HfO₂, less this stack's.", "check_against_measurements": "This method missed its check: for six elements, differences between mean shifts were 0.32 V off, where 0.25 was allowed and predicting no change gives 0.44. That supports a large change's direction, and not its size. The other quantities are unchecked. No measured shift was compared for U.", "limits": "There is no silicon channel, gate metal or fixed charge, and the layer was put at the interface by hand. The potentials have no explicit long-range electrostatics. PET-MAD's energies favour large dipoles more than r²SCAN's do, so it probably exaggerates differences between layers. The slab's free faces can set its gap. The melt's height is fixed by an assumed volume for each oxide, which the added thickness mostly repeats.", "note": "This is one small glass. Its step scatters from glass to glass by 0.6 to 1.2 V, depending on the layer, so only the mean of many is a prediction. A state's shares are as the DFT code divides it among the atoms, and another division would give other shares.", "zero_of_the_shifts": "The blank only adds HfO₂ to HfO₂, which should shift nothing, yet its vacuum step lies 0.26 ± 0.05 V from that of the stack with no layer, for an unknown cause. So the zero of these shifts is unsure by about that much, and those from the blank were mostly more negative than the measured ones.", "threshold_shift_of_all_cells_V": {"mean": -0.264, "standard_error": 0.067, "cells": 119, "mean_from_the_stack_with_no_layer": -0.005}, "r2SCAN": {"vacuum_step_hafnia_less_silica_eV": -1.61, "slab_gap_eV": 0.862, "highest_filled_state_shares": {"Si": 0.0, "O": 0.94, "Hf": 0.06, "U": 0.0}, "lowest_empty_state_shares": {"Si": 0.0, "O": 0.09, "Hf": 0.0, "U": 0.91}, "threshold_shift_V": 0.758, "largest_force_left_eV_per_angstrom": 0.324, "dopants": {"U": {"effective_coordination_number": 4.37, "oxygen_bond_angstrom": 2.0, "share_of_its_oxygens_on_Si": 0.06, "share_of_its_oxygens_on_Hf": 0.56}}, "Si_O_Si_bridges": 47, "oxygens_on_one_Si": 2, "O_O_bonds": 0}, "structure_from_the_learned_potentials": {"cell_angstrom": [10.5, 10.5, 31.0], "elements": "Si O Si O O O O O O Si O O O O Si Si O Si O Si O O O O Si O Si Si O O Si O O Si Si Si O O O Si O Si O O O Si Si Si Si O O O O O O O O O O O Si Si O O Si O O Si O O O O O O O Hf Hf O O Hf O O O Hf O O Hf O Hf O O Hf O Hf O O Hf Hf O O Hf O O Hf O O O O Hf Hf Hf O O O O O Hf O Hf O O O O O O O O Hf Hf O O O Hf Hf Hf O O O O O O Hf Hf O O U O O O O O O O O U U O U O O O O O O U U O O U O O O O O U O", "tags": "00010100001101010001111001111001111101100101001000011001000111011110001111212111112121212121211111221211212122221112212222211211122122121222122211111111111111111111111111111111", "positions_angstrom": [[9.522, 5.212, 6.611], [1.116, 10.161, 7.822], [8.882, 2.516, 6.604], [8.62, 0.097, 18.075], [2.77, 6.05, 5.779], [8.144, 3.173, 12.552], [8.828, 3.955, 5.828], [6.67, 3.954, 9.177], [2.35, 8.626, 5.897], [1.227, 9.735, 6.232], [6.595, 6.169, 20.057], [9.438, 5.435, 12.838], [7.623, 1.512, 6.337], [4.449, 8.48, 10.022], [9.323, 7.994, 6.551], [3.36, 4.427, 9.362], [2.025, 3.406, 5.516], [4.542, 7.228, 9.062], [2.175, 1.933, 7.567], [2.783, 0.251, 11.284], [8.427, 1.237, 10.872], [0.75, 1.815, 9.726], [2.382, 1.758, 11.756], [5.944, 7.46, 8.243], [6.15, 8.318, 6.863], [4.144, 10.078, 11.946], [9.628, 6.974, 13.323], [9.852, 7.977, 9.658], [2.875, 0.344, 9.652], [8.635, 5.38, 7.979], [1.447, 2.0, 6.11], [7.235, 9.533, 10.758], [6.082, 2.219, 11.108], [7.464, 8.075, 11.431], [9.317, 4.098, 11.934], [1.366, 2.757, 10.938], [1.71, 0.561, 5.389], [4.25, 3.118, 9.583], [8.44, 7.336, 10.273], [3.375, 7.465, 6.347], [9.518, 6.581, 5.769], [7.376, 1.841, 12.019], [7.717, 8.217, 6.443], [4.22, 5.779, 9.737], [3.365, 7.484, 7.972], [2.111, 4.739, 6.492], [1.53, 8.069, 11.67], [8.258, 4.146, 8.954], [6.875, 0.624, 7.504], [3.033, 4.495, 7.788], [9.944, 7.774, 8.057], [5.293, 8.819, 18.718], [0.226, 3.292, 11.935], [5.924, 9.937, 6.956], [8.842, 2.826, 8.202], [9.757, 9.564, 10.038], [4.935, 7.755, 5.892], [0.576, 4.932, 6.991], [10.242, 9.147, 5.863], [0.783, 7.512, 10.303], [8.378, 10.395, 9.976], [5.773, 2.675, 9.605], [5.98, 1.523, 8.496], [1.428, 0.495, 18.253], [4.45, 8.486, 11.623], [8.972, 4.408, 10.375], [8.384, 7.854, 12.727], [1.67, 0.915, 8.719], [10.326, 1.927, 6.233], [8.086, 10.448, 8.349], [2.074, 4.104, 10.305], [1.592, 9.692, 11.622], [5.148, 8.893, 21.429], [1.532, 6.376, 21.829], [1.428, 4.676, 25.606], [10.177, 7.756, 21.522], [8.433, 6.121, 24.076], [5.311, 6.323, 17.164], [8.496, 6.381, 21.862], [8.601, 5.226, 19.981], [3.11, 3.855, 19.505], [4.82, 1.294, 18.35], [6.676, 2.286, 23.6], [9.946, 2.651, 21.464], [1.421, 2.233, 25.544], [6.078, 2.271, 16.197], [3.177, 3.529, 25.183], [10.244, 6.436, 19.98], [6.678, 3.536, 25.187], [7.955, 5.499, 18.031], [4.931, 9.927, 25.603], [3.139, 2.594, 21.561], [10.175, 7.528, 23.586], [3.264, 7.742, 21.461], [1.459, 8.901, 21.762], [3.275, 8.319, 17.388], [8.51, 10.334, 20.343], [1.377, 5.108, 20.086], [6.681, 10.255, 23.79], [8.434, 9.933, 25.601], [4.799, 0.054, 20.259], [3.181, 5.0, 23.791], [1.383, 9.661, 14.534], [6.794, 7.658, 21.495], [10.178, 10.255, 23.779], [6.325, 10.178, 16.42], [3.176, 2.278, 23.595], [8.192, 7.871, 16.87], [4.931, 0.87, 24.081], [10.181, 8.782, 25.169], [1.429, 0.867, 24.068], [10.17, 2.282, 23.589], [2.694, 6.79, 15.527], [3.035, 1.301, 19.977], [8.678, 1.062, 21.929], [8.429, 2.24, 25.552], [4.931, 6.118, 24.08], [0.584, 7.5, 12.822], [3.182, 8.781, 25.173], [6.691, 7.534, 23.594], [3.185, 7.527, 23.59], [3.183, 10.251, 23.782], [4.925, 4.679, 25.611], [4.709, 3.759, 21.652], [3.399, 0.753, 16.212], [1.43, 7.485, 25.539], [1.387, 1.096, 21.912], [10.075, 1.767, 17.806], [6.898, 1.144, 17.768], [8.441, 7.49, 25.551], [6.68, 5.006, 23.797], [7.6, 8.491, 19.684], [8.429, 0.874, 24.074], [1.43, 6.113, 24.072], [4.874, 5.049, 20.277], [4.924, 2.236, 25.557], [8.365, 3.762, 21.267], [4.936, 7.486, 25.549], [8.43, 4.684, 25.608], [10.18, 5.0, 23.787], [4.887, 6.419, 21.936], [6.686, 8.783, 25.179], [10.176, 3.53, 25.179], [1.432, 9.927, 25.594], [8.424, 9.88, 14.597], [1.399, 10.364, 20.182], [5.906, 3.925, 18.725], [3.091, 7.63, 12.012], [5.905, 7.784, 11.975], [8.253, 2.672, 17.652], [3.133, 9.247, 19.987], [8.46, 8.928, 21.87], [6.713, 0.626, 19.793], [10.086, 1.285, 19.88], [3.234, 6.011, 17.253], [5.353, 0.681, 14.834], [9.691, 7.34, 14.884], [3.125, 2.19, 17.744], [7.201, 4.782, 15.332], [10.264, 3.914, 19.579], [4.368, 1.807, 13.861], [1.362, 2.864, 17.345], [10.193, 0.87, 16.094], [10.232, 9.166, 19.959], [6.634, 4.33, 16.964], [2.594, 9.07, 15.793], [4.344, 9.28, 14.705], [1.513, 5.641, 17.967], [6.693, 8.019, 17.868], [0.588, 8.756, 16.841], [6.881, 0.957, 13.264], [3.319, 6.387, 19.842], [1.368, 3.67, 21.571], [3.9, 4.015, 16.825], [9.71, 9.352, 15.695], [4.617, 1.042, 21.924]]}, "structure_after_r2SCAN": {"cell_angstrom": [10.5, 10.5, 31.0], "elements": "Si O Si O O O O O O Si O O O O Si Si O Si O Si O O O O Si O Si Si O O Si O O Si Si Si O O O Si O Si O O O Si Si Si Si O O O O O O O O O O O Si Si O O Si O O Si O O O O O O O Hf Hf O O Hf O O O Hf O O Hf O Hf O O Hf O Hf O O Hf Hf O O Hf O O Hf O O O O Hf Hf Hf O O O O O Hf O Hf O O O O O O O O Hf Hf O O O Hf Hf Hf O O O O O O Hf Hf O O U O O O O O O O O U U O U O O O O O O U U O O U O O O O O U O", "tags": "00010100001101010001111001111001111101100101001000011001000111011110001111212111112121212121211111221211212122221112212222211211122122121222122211111111111111111111111111111111", "positions_angstrom": [[9.522, 5.212, 6.611], [1.116, 10.161, 7.822], [8.882, 2.516, 6.604], [8.722, -0.372, 18.394], [2.77, 6.05, 5.779], [8.177, 3.218, 12.529], [8.828, 3.955, 5.828], [6.67, 3.954, 9.177], [2.35, 8.626, 5.897], [1.227, 9.735, 6.232], [7.225, 5.667, 20.501], [9.546, 5.469, 12.753], [7.623, 1.512, 6.337], [4.432, 8.489, 10.012], [9.323, 7.994, 6.551], [3.374, 4.431, 9.356], [2.025, 3.406, 5.516], [4.542, 7.228, 9.062], [2.175, 1.933, 7.567], [2.819, 0.295, 11.274], [8.492, 1.271, 10.83], [0.769, 1.813, 9.743], [2.446, 1.804, 11.758], [5.944, 7.46, 8.243], [6.15, 8.318, 6.863], [4.163, 10.103, 11.942], [9.63, 6.986, 13.285], [9.872, 7.994, 9.656], [2.897, 0.366, 9.644], [8.635, 5.38, 7.979], [1.447, 2.0, 6.11], [7.292, 9.568, 10.809], [6.126, 2.186, 11.118], [7.468, 8.09, 11.455], [9.371, 4.11, 11.899], [1.401, 2.769, 10.932], [1.71, 0.561, 5.389], [4.266, 3.125, 9.608], [8.476, 7.365, 10.321], [3.375, 7.465, 6.347], [9.518, 6.581, 5.769], [7.465, 1.861, 11.982], [7.717, 8.217, 6.443], [4.228, 5.783, 9.743], [3.365, 7.484, 7.972], [2.111, 4.739, 6.492], [1.527, 8.156, 11.668], [8.258, 4.146, 8.954], [6.875, 0.624, 7.504], [3.033, 4.495, 7.788], [9.944, 7.774, 8.057], [5.938, 9.185, 18.69], [0.257, 3.276, 11.94], [5.924, 9.937, 6.956], [8.842, 2.826, 8.202], [9.792, 9.582, 10.022], [4.935, 7.755, 5.892], [0.576, 4.932, 6.991], [10.242, 9.147, 5.863], [0.804, 7.54, 10.319], [8.413, 10.408, 9.964], [5.784, 2.668, 9.614], [5.98, 1.523, 8.496], [1.974, 0.389, 18.486], [4.444, 8.512, 11.61], [9.009, 4.411, 10.353], [8.304, 7.802, 12.803], [1.67, 0.915, 8.719], [10.326, 1.927, 6.233], [8.086, 10.448, 8.349], [2.08, 4.119, 10.295], [1.602, 9.772, 11.627], [5.706, 8.567, 21.628], [2.111, 6.107, 22.072], [1.971, 4.369, 25.897], [10.69, 7.444, 21.808], [8.976, 5.814, 24.367], [5.963, 6.415, 17.621], [9.083, 6.065, 22.165], [9.166, 4.869, 20.304], [3.605, 3.457, 19.797], [5.296, 1.229, 18.682], [7.219, 1.979, 23.891], [10.545, 2.264, 21.745], [1.964, 1.926, 25.834], [6.497, 2.269, 16.524], [3.72, 3.222, 25.473], [10.795, 6.09, 20.284], [7.221, 3.229, 25.478], [8.66, 5.144, 18.327], [5.474, 9.62, 25.894], [3.654, 2.259, 21.866], [10.718, 7.221, 23.876], [3.816, 7.416, 21.75], [1.966, 8.644, 22.003], [3.743, 8.266, 17.748], [8.943, 10.019, 20.619], [1.927, 4.811, 20.336], [7.224, 9.948, 24.08], [8.977, 9.626, 25.891], [5.35, -0.23, 20.56], [3.724, 4.693, 24.082], [1.926, 9.531, 14.658], [7.32, 7.283, 21.772], [10.72, 9.948, 24.07], [6.972, 10.274, 16.456], [3.719, 1.972, 23.886], [8.841, 7.728, 17.084], [5.474, 0.563, 24.371], [10.724, 8.475, 25.46], [1.972, 0.56, 24.359], [10.713, 1.975, 23.88], [3.427, 6.891, 15.793], [3.55, 0.936, 20.272], [9.274, 0.701, 22.206], [8.972, 1.933, 25.843], [5.474, 5.811, 24.37], [0.509, 7.713, 12.827], [3.725, 8.474, 25.464], [7.234, 7.227, 23.885], [3.727, 7.22, 23.881], [3.726, 9.944, 24.073], [5.468, 4.372, 25.902], [5.221, 3.423, 21.945], [3.926, 0.752, 16.498], [1.973, 7.178, 25.829], [1.876, 0.803, 22.146], [10.718, 1.672, 18.096], [7.334, 1.103, 18.134], [8.984, 7.183, 25.842], [7.223, 4.699, 24.088], [7.931, 8.148, 19.928], [8.972, 0.567, 24.365], [1.973, 5.806, 24.363], [5.472, 4.691, 20.582], [5.467, 1.929, 25.847], [8.999, 3.396, 21.567], [5.479, 7.179, 25.84], [8.973, 4.377, 25.898], [10.723, 4.693, 24.077], [5.419, 6.11, 22.219], [7.229, 8.476, 25.47], [10.719, 3.223, 25.469], [1.975, 9.62, 25.884], [9.165, 9.858, 14.417], [1.914, 10.031, 20.414], [6.519, 3.607, 19.032], [3.072, 7.682, 12.025], [5.896, 7.814, 11.955], [8.818, 2.395, 17.974], [3.662, 8.9, 20.267], [8.963, 8.583, 22.095], [7.209, 0.542, 20.211], [10.53, 0.915, 20.058], [3.892, 6.105, 17.622], [5.87, 0.797, 15.021], [9.797, 7.211, 14.868], [3.64, 2.074, 18.06], [7.574, 4.809, 15.641], [10.89, 3.532, 19.774], [4.775, 1.898, 14.149], [1.901, 2.745, 17.526], [10.564, 0.571, 16.491], [10.742, 8.847, 20.204], [7.152, 4.306, 17.292], [3.151, 9.021, 16.006], [4.817, 9.371, 14.909], [2.186, 5.513, 18.264], [7.377, 8.328, 17.922], [1.154, 8.49, 16.81], [7.118, 0.95, 13.277], [3.936, 6.041, 20.106], [1.919, 3.396, 21.856], [4.503, 4.16, 17.252], [10.286, 9.159, 15.605], [5.114, 0.71, 22.231]]}, "run_times": ["melt and quench of 2 cells with the learned potential PET-MAD, 64 runs (176 atoms): 2,322 to 5,152 s each on 4 vCPUs (AMD EPYC, Intel Xeon).", "r²SCAN relaxation, 127 runs (176 atoms): 468 to 9,899 s each on 16 vCPUs (AMD EPYC, Intel Xeon).", "HSE06 single point, 4 runs (176 atoms): 691 to 1,403 s each on 16 vCPUs (AMD EPYC, Intel Xeon)."]}